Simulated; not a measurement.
{"formula": "SrIrO3", "space_group": "C2/c", "property": "surface energy and work function", "of": {"face": "(0 0 1)", "termination": "half a plane of Ir, with O at 0.64 Å beneath it as cut"}, "method": {"name": "r²SCAN on a slab", "program": "dft", "known_error": "In our r²SCAN tests on four faces of Fe and Ni, work functions were 0.25 to 1.0 eV too low, and Fe's mean surface energy matched measurement; other magnets' are untested."}, "notes": ["Those differ slightly, which adds to the error of any difference between the runs, and can by itself fail a check.", "The slab was started in the crystal's magnetic order, and no other was tried at the face.", "The surface stress is rough: in our test on one face of a metal, it went from 0.8 to 1.9 N/m with the mesh and the thickness.", "The moments are sizes, for each element's outermost atoms, however deep those lie. Each is within a sphere whose radius is about 0.4 of its atom's shortest bond, so a change in that bond at the face changes the value by that alone.", "The cut leaves half of one plane on each side, and a face that ends in a whole plane can have very different values.", "The cut breaks 11.2 Ir–O (1.98 to 2.01 Å) and 7.4 Sr–O (2.45 Å) bonds per nm², for the two new faces together.", "The slab is bare and stoichiometric. A learned potential (PET-OMat) chose its cut and starting positions, from which r²SCAN relaxed it. A reconstruction may have been missed, and no other thickness was tried.", "The values leave out spin–orbit coupling.", "The remaining notes are on the crystal's structure and ground state.", "A real form can lie above another if it is made at high pressure or temperature. DFT can also misrank two forms, as r²SCAN puts rutile above anatase, and hcp Co above bcc.", "Without a U, r²SCAN can turn an insulating oxide or halide with moments into a metal.", "r²SCAN can give a metal moments that are too large, or that the real one lacks, and can choose the wrong order."], "caution": "Some of these results are doubtful; see the notes after them.", "structure": {"cell": {"a": 5.612, "b": 9.569, "c": 14.219, "beta": 93.4}, "sites": [["Sr", "4e", 0, 0.0079, 0.25], ["Sr", "8f", 0.0156, 0.3337, 0.6003], ["Ir", "4a", 0, 0, 0], ["Ir", "8f", 0.021, 0.336, 0.1538], ["O", "4e", 0, 0.4953, 0.25], ["O", "8f", 0.0773, 0.1491, 0.094], ["O", "8f", 0.1738, 0.0939, 0.8999], ["O", "8f", 0.1972, 0.403, 0.455], ["O", "8f", 0.231, 0.2644, 0.2646]], "relaxed_in": "r²SCAN", "starting_structure": "a calculated one from the Materials Project", "slab": {"atoms": 60, "thickness_A": 14.2, "surface_cell": {"a": 5.61, "b": 9.57, "gamma": 90.0}}}, "values": {"surface_energy_J_per_m2": 1.3, "work_function_eV": 4.49, "tensile_surface_stress_averaged_over_directions_N_per_m": -1.3, "outer_atoms_move_out_from_slab_middle_A": {"Ir": -0.77}, "moment_within_spheres_of_topmost_atoms_μB": {"Ir": 0.02}, "their_moment_within_spheres_in_the_crystal_μB": {"Ir": 0.61}}, "measured": ["Measured on SrIrO3 (orthorhombic perovskite, Pnma): work function 5.3 eV (film, XPS secondary electron cut-off)."], "ground_state": {"method": "r²SCAN", "program": "dft", "energy_above_hull_meV_per_atom": 36, "magnetic_order": "ferromagnetic"}, "notes_on_the_results": {"notes": ["Relaxing moves O atoms by up to 1.2 Å, so the values are of a face that has rearranged, and may no longer end as it was cut.", "The remaining notes are on the crystal's structure and ground state.", "The crystal lies 36 meV per atom above another structure of this formula, one built by analogy with a form of CaIrO₃, in space group Cmcm.", "The ground state leaves out spin–orbit coupling, which is strong on Ir, and can change or remove the moments, and with them the order and any gap.", "A further run with spin–orbit coupling ended with markedly other moments than the ground state's, which may or may not be the coupling's doing."]}, "run_times": {"this_property": ["The learned potential PET-OMat, first guess at the structure, which DFT may not use (30 atoms): 12 s on 4 vCPUs (AMD EPYC).", "The learned potential PET-OMat, screening and relaxations of candidate slabs, 4 runs: from 3.0 min (at most 96 atoms, 1 face) to 11 min (at most 96 atoms, 10 faces) on 16 vCPUs (AMD EPYC), summing to 25 min.", "r²SCAN relaxation in a fixed cell, 4 runs (spin-polarised, cell with vacuum): from 2.8 min (60 atoms, 28 k-points, 8 steps) to 28 min (90 atoms, 21 k-points, 18 steps) on 16 vCPUs (AMD EPYC), summing to 48 min.", "r²SCAN single point, 2 runs (90 atoms, 40 k-points, spin-polarised, cell with vacuum): 6.3 to 6.5 min each on 32 vCPUs (AMD EPYC).", "r²SCAN single point, 5 runs (spin-polarised): from 2.5 min (60 atoms, 60 k-points, cell with vacuum) to 5.6 min (90 atoms, 40 k-points, cell with vacuum) on 16 vCPUs (AMD EPYC), summing to 17 min.", "r²SCAN single point (90 atoms, 40 k-points, spin-polarised, cell with vacuum): 25 min on 32 vCPUs (AMD EPYC).", "r²SCAN relaxation in a fixed cell (90 atoms, 21 k-points, spin-polarised, cell with vacuum, 8 steps): 1.8 h on 16 vCPUs (AMD EPYC).", "Together these used 72 vCPU-hours.", "These runs were for 5 cuts of its faces together."]}}